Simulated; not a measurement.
{"formula": "Sr3Ga4O9", "space_group": "P-1", "property": "electric field gradients and quadrupole couplings", "method": {"name": "r²SCAN", "program": "dft", "known_error": "In our tests on 74 crystals, 83 quadrupole couplings of various elements lay typically 10% from the measured ones, and within 25% four times in five, though small ones can be far off."}, "notes": ["The gradients are for atoms at rest. Vzz is the tensor's principal value of largest size. A coupling is the size of eQVzz/h, for the isotope's tabulated quadrupole moment Q (Stone, IAEA, INDC(NDS)-0833, 2021). A site's number counts its element's sites in the structure's order.", "The remaining notes are on the crystal's structure and ground state.", "The gap in r²SCAN is typically 20 to 30% too narrow, by our tests."], "caution": "Some of these results are doubtful; see the notes after them.", "structure": {"cell": {"a": 6.753, "b": 8.036, "c": 9.719, "alpha": 85.11, "beta": 72.59, "gamma": 74.34}, "sites": [["Sr", "2i", 0.0589, 0.0523, 0.1887], ["Sr", "2i", 0.1852, 0.5687, 0.1771], ["Sr", "2i", 0.3129, 0.2151, 0.4609], ["Ga", "2i", 0.2511, 0.7498, 0.4433], ["Ga", "2i", 0.3356, 0.5515, 0.7335], ["Ga", "2i", 0.3907, 0.1707, 0.8005], ["Ga", "2i", 0.4388, 0.8052, 0.9189], ["O", "2i", 0.0197, 0.8169, 0.3759], ["O", "2i", 0.2063, 0.3733, 0.7627], ["O", "2i", 0.2168, 0.7409, 0.6383], ["O", "2i", 0.2425, 0.0155, 0.8984], ["O", "2i", 0.2921, 0.2426, 0.2028], ["O", "2i", 0.3012, 0.6359, 0.9123], ["O", "2i", 0.377, 0.5223, 0.3711], ["O", "2i", 0.4106, 0.8009, 0.1142], ["O", "2i", 0.4366, 0.8975, 0.3849]], "relaxed_in": "r²SCAN", "starting_structure": "a calculated one from the Materials Project"}, "values": {"sites": {"Sr1": {"Vzz_1e21_V_per_m2": 5.3, "asymmetry": 0.75, "isotope": "87Sr", "quadrupole_coupling_size_MHz": 39.1, "highest_NQR_line_MHz": 6.21}, "Sr2": {"Vzz_1e21_V_per_m2": -1.62, "asymmetry": 0.55, "isotope": "87Sr", "quadrupole_coupling_size_MHz": 11.9, "highest_NQR_line_MHz": 1.94}, "Sr3": {"Vzz_1e21_V_per_m2": -4.79, "asymmetry": 0.84, "isotope": "87Sr", "quadrupole_coupling_size_MHz": 35.3, "highest_NQR_line_MHz": 5.53}, "Ga1": {"Vzz_1e21_V_per_m2": -7.55, "asymmetry": 0.15, "Vzz_axis": "at 17° to its shortest bond (to O)", "isotope": "69Ga", "quadrupole_coupling_size_MHz": 31.2, "highest_NQR_line_MHz": 15.7}, "Ga2": {"Vzz_1e21_V_per_m2": 2.4, "asymmetry": 0.95, "Vzz_axis": "at 53° to its shortest bond (to O)", "isotope": "69Ga", "quadrupole_coupling_size_MHz": 9.91, "highest_NQR_line_MHz": 5.65}, "Ga3": {"Vzz_1e21_V_per_m2": 3.33, "asymmetry": 0.56, "Vzz_axis": "at 79° to its shortest bond (to O)", "isotope": "69Ga", "quadrupole_coupling_size_MHz": 13.8, "highest_NQR_line_MHz": 7.22}, "Ga4": {"Vzz_1e21_V_per_m2": -5.77, "asymmetry": 0.18, "Vzz_axis": "towards a neighbouring O", "isotope": "69Ga", "quadrupole_coupling_size_MHz": 23.9, "highest_NQR_line_MHz": 12.0}, "O1": {"Vzz_1e21_V_per_m2": 6.72, "asymmetry": 0.1, "isotope": "17O", "quadrupole_coupling_size_MHz": 4.16, "highest_NQR_line_MHz": 1.25}, "O2": {"Vzz_1e21_V_per_m2": 6.29, "asymmetry": 0.92, "isotope": "17O", "quadrupole_coupling_size_MHz": 3.89, "highest_NQR_line_MHz": 1.04}, "O3": {"Vzz_1e21_V_per_m2": 7.04, "asymmetry": 0.4, "isotope": "17O", "quadrupole_coupling_size_MHz": 4.36, "highest_NQR_line_MHz": 1.27}, "O4": {"Vzz_1e21_V_per_m2": -6.22, "asymmetry": 0.69, "isotope": "17O", "quadrupole_coupling_size_MHz": 3.85, "highest_NQR_line_MHz": 1.07}, "O5": {"Vzz_1e21_V_per_m2": 7.19, "asymmetry": 0.14, "isotope": "17O", "quadrupole_coupling_size_MHz": 4.45, "highest_NQR_line_MHz": 1.33}, "O6": {"Vzz_1e21_V_per_m2": 5.44, "asymmetry": 0.77, "isotope": "17O", "quadrupole_coupling_size_MHz": 3.37, "highest_NQR_line_MHz": 0.925}, "O7": {"Vzz_1e21_V_per_m2": 6.56, "asymmetry": 0.98, "isotope": "17O", "quadrupole_coupling_size_MHz": 4.06, "highest_NQR_line_MHz": 1.08}, "O8": {"Vzz_1e21_V_per_m2": 6.7, "asymmetry": 0.67, "isotope": "17O", "quadrupole_coupling_size_MHz": 4.15, "highest_NQR_line_MHz": 1.16}, "O9": {"Vzz_1e21_V_per_m2": -6.23, "asymmetry": 0.73, "isotope": "17O", "quadrupole_coupling_size_MHz": 3.86, "highest_NQR_line_MHz": 1.07}}}, "ground_state": {"method": "r²SCAN", "program": "dft", "energy_above_hull_meV_per_atom": 0, "magnetic_order": "none"}, "notes_on_the_results": {"notes": ["By Löwdin's projections, Ga1's p orbital along the axis of Vzz holds 0.46 electrons, and the two across it 0.42 each on average; Ga3's p orbital along the axis of Vzz holds 0.42 electrons, and the two across it 0.43 each on average; Ga4's p orbital along the axis of Vzz holds 0.46 electrons, and the two across it 0.43 each on average. These counts move charge from anions to cations, so they compare only between sites with like neighbours, and to about 0.03 electron. So small an imbalance says little about the gradient.", "Where the asymmetry is near 1, Vzz's sign and axis say little."]}, "run_times": {"this_property": ["r²SCAN single point with electric field gradients (32 atoms, 90 k-points): 12 s on 16 vCPUs (AMD EPYC).", "r²SCAN single point (32 atoms, 90 k-points): 29 s on 16 vCPUs (AMD EPYC).", "Together these used 11 vCPU-minutes."]}}